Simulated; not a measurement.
{"series": "Ions by the loss of Br from SiClBrIₙ, in the gas", "what_changes": "the number of I ligands, n", "about": "These values are gathered from the members' own records, and the series may have further members that aren't given here. A pair of members is compared in the methods that have both. The methods disagree on it if two put it in opposite orders, each by more than any stated margin, and it's otherwise too close to tell if one is within that margin. Signs are counted likewise. A percentage is null where the mean size is within the margin. Agreement between methods doesn't show that they're right.", "quantities": [{"quantity": "the threshold at 0 K of dissociative attachment, with the electron on what is lost, in eV", "methods_and_checks": ["A threshold is the least energy that an electron has to bring for the parts at rest, with no barrier or resonance calculated, and a negative one means that the step gives out energy. Single points in PySCF, in a triple-zeta basis with diffuse functions (quadruple zeta for CCSD(T)), on ωB97X-D3(BJ) structures, with a shared spin–orbit shift and, unless the value is vertical, zero-point energy. A member may never have been made. Each ion has the lowest form that any start reached. Other isomers weren't searched for, and may lie lower. Thresholds of attachment aren't checked against measurements."], "members": [{"member": "e⁻ + SiClBr → SiCl + Br⁻", "ωB97M-V": 0.52, "PBE0-D3(BJ)": 0.47, "r²SCAN-D4": 0.45, "B2GP-PLYP-D3(BJ)": 0.46, "CCSD(T)": 0.42}, {"member": "e⁻ + SiClBrI → SiClI + Br⁻", "ωB97M-V": -1.19, "PBE0-D3(BJ)": -0.86, "r²SCAN-D4": -0.8, "B2GP-PLYP-D3(BJ)": -0.98, "CCSD(T)": -1.12}, {"member": "e⁻ + SiClBrI2 → SiClI2 + Br⁻", "ωB97M-V": 0.44, "PBE0-D3(BJ)": 0.35, "r²SCAN-D4": 0.24, "B2GP-PLYP-D3(BJ)": 0.4, "CCSD(T)": 0.39}], "agreement": {"margin": 0.05, "all methods": {"on_each_member's_sign": {"agree": 3, "disagree": 0}, "on_each_pair's_order": {"agree": 2, "disagree": 0, "too_close_to_tell": 1}}, "PBE0-D3(BJ) against ωB97M-V": {"on_each_member's_sign": {"agree": 3, "disagree": 0}, "on_each_pair's_order": {"agree": 3, "disagree": 0}, "mean_difference": 0.0633, "mean_absolute_difference_as_percent_of_the_mean_size": 21.9, "mean_absolute_difference_in_changes_between_members_as_percent_of_their_mean_size": 24.6}, "r²SCAN-D4 against ωB97M-V": {"on_each_member's_sign": {"agree": 3, "disagree": 0}, "on_each_pair's_order": {"agree": 3, "disagree": 0}, "mean_difference": 0.04, "mean_absolute_difference_as_percent_of_the_mean_size": 30.7, "mean_absolute_difference_in_changes_between_members_as_percent_of_their_mean_size": 34.5}, "B2GP-PLYP-D3(BJ) against ωB97M-V": {"on_each_member's_sign": {"agree": 3, "disagree": 0}, "on_each_pair's_order": {"agree": 3, "disagree": 0}, "mean_difference": 0.0367, "mean_absolute_difference_as_percent_of_the_mean_size": 14.4, "mean_absolute_difference_in_changes_between_members_as_percent_of_their_mean_size": 15.8}, "CCSD(T) against ωB97M-V": {"on_each_member's_sign": {"agree": 3, "disagree": 0}, "on_each_pair's_order": {"agree": 2, "disagree": 0, "too_close_to_tell": 1}, "mean_difference": -0.0267, "mean_absolute_difference_as_percent_of_the_mean_size": 10.2, "mean_absolute_difference_in_changes_between_members_as_percent_of_their_mean_size": 9.9}}}, {"quantity": "the threshold at 0 K of dissociative ionisation, in eV", "methods_and_checks": ["A threshold is the least energy that an electron has to bring for the parts at rest, with no barrier or resonance calculated, and a negative one means that the step gives out energy. Single points in PySCF, in a triple-zeta basis with diffuse functions (quadruple zeta for CCSD(T)), on ωB97X-D3(BJ) structures, with a shared spin–orbit shift and, unless the value is vertical, zero-point energy. A member may never have been made. Each ion has the lowest form that any start reached. Other isomers weren't searched for, and may lie lower. The check that follows covers only the members that are marked as within it. On 16 measured thresholds of dissociative ionisation (of halomethanes, three hydrides and three carbonyls), ωB97M-V is off by a mean of 0.25 eV (2.1%), which passes the limit of 3% that was set beforehand, as do its trends."], "members": [{"member": "e⁻ + SiClBr → SiCl⁺ + Br + 2 e⁻", "ωB97M-V": 10.87, "PBE0-D3(BJ)": 11.18, "r²SCAN-D4": 11.26, "B2GP-PLYP-D3(BJ)": 10.97, "CCSD(T)": 10.98}, {"member": "e⁻ + SiClBrI → SiClI⁺ + Br + 2 e⁻", "ωB97M-V": 11.17, "PBE0-D3(BJ)": 11.36, "r²SCAN-D4": 11.37, "B2GP-PLYP-D3(BJ)": 11.23, "CCSD(T)": 11.23}, {"member": "e⁻ + SiClBrI2 → SiClI2⁺ + Br + 2 e⁻", "ωB97M-V": 11.03, "PBE0-D3(BJ)": 11.08, "r²SCAN-D4": 11.06, "B2GP-PLYP-D3(BJ)": 10.98, "CCSD(T)": 11.02}], "agreement": {"margin": 0.05, "all methods": {"on_each_member's_sign": {"agree": 3, "disagree": 0}, "on_each_pair's_order": {"agree": 2, "disagree": 1}}, "PBE0-D3(BJ) against ωB97M-V": {"on_each_member's_sign": {"agree": 3, "disagree": 0}, "on_each_pair's_order": {"agree": 2, "disagree": 1}, "mean_difference": 0.183, "mean_absolute_difference_as_percent_of_the_mean_size": 1.7, "mean_absolute_difference_in_changes_between_members_as_percent_of_their_mean_size": 86.7}, "r²SCAN-D4 against ωB97M-V": {"on_each_member's_sign": {"agree": 3, "disagree": 0}, "on_each_pair's_order": {"agree": 2, "disagree": 1}, "mean_difference": 0.207, "mean_absolute_difference_as_percent_of_the_mean_size": 1.9, "mean_absolute_difference_in_changes_between_members_as_percent_of_their_mean_size": 120.0}, "B2GP-PLYP-D3(BJ) against ωB97M-V": {"on_each_member's_sign": {"agree": 3, "disagree": 0}, "on_each_pair's_order": {"agree": 2, "disagree": 0, "too_close_to_tell": 1}, "mean_difference": 0.0367, "mean_absolute_difference_as_percent_of_the_mean_size": 0.6, "mean_absolute_difference_in_changes_between_members_as_percent_of_their_mean_size": 50.0}, "CCSD(T) against ωB97M-V": {"on_each_member's_sign": {"agree": 3, "disagree": 0}, "on_each_pair's_order": {"agree": 2, "disagree": 0, "too_close_to_tell": 1}, "mean_difference": 0.0533, "mean_absolute_difference_as_percent_of_the_mean_size": 0.5, "mean_absolute_difference_in_changes_between_members_as_percent_of_their_mean_size": 40.0}}}, {"quantity": "the threshold at 0 K of dissociative attachment, with the electron on what remains, in eV", "methods_and_checks": ["A threshold is the least energy that an electron has to bring for the parts at rest, with no barrier or resonance calculated, and a negative one means that the step gives out energy. Single points in PySCF, in a triple-zeta basis with diffuse functions (quadruple zeta for CCSD(T)), on ωB97X-D3(BJ) structures, with a shared spin–orbit shift and, unless the value is vertical, zero-point energy. A member may never have been made. Each ion has the lowest form that any start reached. Other isomers weren't searched for, and may lie lower. Thresholds of attachment aren't checked against measurements."], "members": [{"member": "e⁻ + SiClBr → SiCl⁻ + Br", "ωB97M-V": 2.64, "PBE0-D3(BJ)": 2.43, "r²SCAN-D4": 2.41, "B2GP-PLYP-D3(BJ)": 2.53, "CCSD(T)": 2.46}, {"member": "e⁻ + SiClBrI → SiClI⁻ + Br", "ωB97M-V": 0.61, "PBE0-D3(BJ)": 0.79, "r²SCAN-D4": 0.87, "B2GP-PLYP-D3(BJ)": 0.76, "CCSD(T)": 0.63}, {"member": "e⁻ + SiClBrI2 → SiClI2⁻ + Br", "ωB97M-V": 0.4, "PBE0-D3(BJ)": 0.56, "r²SCAN-D4": 0.61, "B2GP-PLYP-D3(BJ)": 0.55, "CCSD(T)": 0.48}], "agreement": {"margin": 0.05, "all methods": {"on_each_member's_sign": {"agree": 3, "disagree": 0}, "on_each_pair's_order": {"agree": 3, "disagree": 0}}, "PBE0-D3(BJ) against ωB97M-V": {"on_each_member's_sign": {"agree": 3, "disagree": 0}, "on_each_pair's_order": {"agree": 3, "disagree": 0}, "mean_difference": 0.0433, "mean_absolute_difference_as_percent_of_the_mean_size": 15.1, "mean_absolute_difference_in_changes_between_members_as_percent_of_their_mean_size": 17.4}, "r²SCAN-D4 against ωB97M-V": {"on_each_member's_sign": {"agree": 3, "disagree": 0}, "on_each_pair's_order": {"agree": 3, "disagree": 0}, "mean_difference": 0.08, "mean_absolute_difference_as_percent_of_the_mean_size": 19.2, "mean_absolute_difference_in_changes_between_members_as_percent_of_their_mean_size": 21.9}, "B2GP-PLYP-D3(BJ) against ωB97M-V": {"on_each_member's_sign": {"agree": 3, "disagree": 0}, "on_each_pair's_order": {"agree": 3, "disagree": 0}, "mean_difference": 0.0633, "mean_absolute_difference_as_percent_of_the_mean_size": 11.2, "mean_absolute_difference_in_changes_between_members_as_percent_of_their_mean_size": 11.6}, "CCSD(T) against ωB97M-V": {"on_each_member's_sign": {"agree": 3, "disagree": 0}, "on_each_pair's_order": {"agree": 3, "disagree": 0}, "mean_difference": -0.0267, "mean_absolute_difference_as_percent_of_the_mean_size": 7.7, "mean_absolute_difference_in_changes_between_members_as_percent_of_their_mean_size": 11.6}}}]}